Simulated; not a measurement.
{"formula": "La2Ni4CuGa3", "space_group": "P-4m2", "property": "plasma frequency and Fermi velocity", "method": {"name": "r²SCAN", "program": "The DFT code and BoltzTraP2 26.3.1", "known_error": "In our tests on 28 metals, its plasma frequencies missed the measured ones by 13% in the median and were mostly too high, most of all in the magnets Fe and FeSn, at 1.7 and 2.6 times the measured."}, "notes": ["BoltzTraP2 interpolated the bands from 312 irreducible k-points. The sums over the Fermi surface are at 300 K, without spin–orbit coupling. The plasma frequency is Drude's, unscreened. All electrons are taken to have one mean free path λ, which isn't calculated. Correlations that make electrons heavier are left out."], "structure": {"cell": {"a": 4.17, "c": 9.808}, "sites": [["La", "2g", 0, 0.5, 0.2501], ["Ni", "1a", 0, 0, 0], ["Ni", "1b", 0.5, 0.5, 0], ["Ni", "2g", 0, 0.5, 0.6308], ["Cu", "1c", 0.5, 0.5, 0.5], ["Ga", "1d", 0, 0, 0.5], ["Ga", "2g", 0, 0.5, 0.8807]], "relaxed_in": "r²SCAN", "starting_structure": "a calculated one from the Alexandria database"}, "values": {"plasma_frequency_eV": 4.25, "rms_fermi_velocity_1e5_m_per_s": 4.21, "resistivity_times_mean_free_path_1e-16_ohm_m2": 11.8, "lowest_plasma_frequency_eV": 3.03, "highest_plasma_frequency_eV": 4.75, "resistivity_times_mean_free_path_along_best_axis_1e-16_ohm_m2": 9.36, "resistivity_times_mean_free_path_along_worst_axis_1e-16_ohm_m2": 25.1}, "ground_state": {"method": "r²SCAN", "program": "dft", "energy_above_hull_meV_per_atom": 40, "magnetic_order": "none"}, "notes_on_the_results": {"notes": ["The plasma frequency is 4.75 eV in the ab plane and 3.03 along c, with a root mean square of 4.25. On their own k-mesh, these sums have 0.67 states per eV and atom at the Fermi level.", "The resistivity times λ is 9.36 × 10⁻¹⁶ Ω m² in the ab plane and 25.1 along c, with a harmonic mean of 11.8."]}, "run_times": {"this_property": ["r²SCAN single point with band energies (10 atoms, 256 k-points, bands at 56 k-points): 35 s on 4 vCPUs (AMD EPYC).", "r²SCAN single point with band energies, 4 runs (10 atoms, 256 k-points): from 13 s (bands at 126 k-points) to 28 s (bands at 320 k-points) on 16 vCPUs (AMD EPYC), summing to 89 s.", "BoltzTraP2, band interpolation and Boltzmann transport, 3 runs (10 atoms, 8 bands): from 5 s (56 irreducible k-points) to 6 s (126 irreducible k-points) on 4 vCPUs (AMD EPYC), summing to 16 s.", "Together these used 27 vCPU-minutes."]}}